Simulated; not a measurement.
{"material": "amorphous Hf₀.₈La₀.₂O₁.₃₈N₀.₃₅ on 4H-SiC", "family": "amorphous insulators on GaN and silicon carbide", "design": {"channel": "4H-SiC", "host": "Hf", "guest": "La", "share": 0.2, "nitrogen": 0.2}, "what": "band alignment of amorphous Hf₀.₈La₀.₂O₁.₃₈N₀.₃₅ on 4H-SiC(0001)", "method": "The line-up is the mean of 10 stacks in r²SCAN, and the insulator's edges are the median of 6 vibrating cells in dielectric-dependent PBE0. All were quenched with the learned potential PET-MAD. The channel's edges are HSE06's, with spin–orbit coupling. The code is our DFT code, but for the channel's lattice and spin–orbit shift and the permittivity, which are VASP's. The interfaces are abrupt, with no interlayer. A stack has a gap if r²SCAN gives it over 0.3 eV at its one k-point. The others are averaged in, and the barriers are unsound if they are the majority. The optical permittivity is from r²SCAN in VASP.", "check_against_measurements": {"summary": "Barriers for holes were compared with 18 photoemission values from three groups, mostly of simple oxides on GaN. A change of insulator within one group's values was 0.63 eV off, against 1.03 eV for predicting no change, but among the metal oxides alone it was hardly better than predicting no change. Barriers for electrons failed the same check (1.6 eV off, no better than no change), and oxynitrides, the interface's own dipole and the other properties are unchecked.", "properties": {"barrier for holes": {"bar": "missed, with an error in a change of 0.63 eV, where 0.5 was allowed and predicting no change gives 1.03", "least_change_taken_as_resolved": "0.65 eV"}}, "failed": {"barrier for electrons": "an error in a change of 1.63 eV, against a bar of 0.50 and 1.60 for predicting no change"}}, "known_limit": "Against 12 measured cases on GaN and SiC, ten of this method's conduction edges were within about 0.8 eV, as often high as low. MgO's was about 3 eV too low, and that of an oxide of Al and Ti 1.5 eV too high. So a change in the barrier for electrons between insulators was no better than predicting none.", "caveats": ["By our own rule, a cell is partly crystallised if its cations' strongest Bragg peak is over half a perfect crystal's. Glassy ones have 0.15 to 0.4 of it, and some lie between.", "The hybrid's gaps of these glasses can miss those of real films by about 2 eV either way. Silica's is 9.9 eV against a measured 8.9 (Afanas'ev and Stesmans, 2000), and MgO's barriers on GaN are 2.3 eV for holes and 0.1 for electrons, against a measured 1.2 and 2.8 (Supardan and colleagues, 2019)."], "against_photoemission": "This very pair wasn't compared. In the check's HfO₂ on 4H-SiC, the insulator's conduction edge over the channel's valence edge is 0.23 eV above one group's measured value, and the barrier for holes is 0.57 eV above one group's measured value. Nitrogen moves the valence edge, and this design may miss by another amount.", "percent_of_stacks_with_a_gap": 100.0, "channel_gap_ev": 3.137, "values": {"electron_barrier_ev": 0.334, "hole_barrier_ev": 1.18, "insulator_gap_ev": 4.651, "density_g_cm3": 8.506, "optical_permittivity": 4.62}, "standard_errors_of_sampling": {"electron_barrier_ev": 0.092, "hole_barrier_ev": 0.078, "insulator_gap_ev": 0.087, "density_g_cm3": 0.062, "optical_permittivity": 0.03}, "partly_crystallised_but_counted_with_the_rest": {"stacks": "0 of 10", "cells_of_the_glass": "0 of 6"}, "definitions": "The barrier for holes is the channel's valence edge less the insulator's, and that for electrons is the insulator's conduction edge less the channel's. By our own rule, the glass's valence edge passes over one filled level for every 20 anions, which in oxides usually puts it 0.2 to 0.7 eV under the highest, and with nitrogen can put it further. Its conduction edge passes over up to as many empty levels that are spread over fewer than ten atoms.", "run_times": ["r²SCAN and HSE06 on the channel's crystal in our DFT code (8 atoms): 8 s on 16 vCPUs (Intel Xeon).", "melt, quench and vibrations of the glass with PET-MAD, 6 runs (98 atoms): 1,783 to 2,175 s each on 4 vCPUs (AMD EPYC).", "r²SCAN relaxation of the glass in our DFT code, 6 runs (98 atoms): 280 to 659 s each on 16 vCPUs (AMD EPYC, Intel Xeon).", "levels of the glass in our DFT code, once with HSE06 and twice with dielectric-dependent PBE0, 6 runs (98 atoms): 668 to 1,405 s each on 16 vCPUs (AMD EPYC, Intel Xeon).", "melt and quench of the insulator on the channel with PET-MAD, 10 runs (274 atoms): 1,277 to 2,899 s each on 16 vCPUs (AMD EPYC).", "r²SCAN relaxation of the stack in our DFT code, 10 runs (370 atoms): 274 to 670 s each on 16 vCPUs (AMD EPYC, Intel Xeon)."]}